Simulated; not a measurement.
{"formula": "Pd9Pt2Zn", "space_group": "P4/mmm", "property": "magnetic moments under pressure", "method": {"name": "r²SCAN, from cells of slightly less and more volume with the shape and atoms relaxed, at 0 K", "program": "dft", "known_error": "In our tests of r²SCAN on three strongly magnetic metals, the net moment's fall with pressure was within 12% of the measured one in two of them, but three times too small in YFe₂, and in 29 crystals whose d ln m/d ln V was 1 or more, another meta-GGA found no magnetic order in half, and typically differed by a factor of two in the rest."}, "notes": ["The values leave out spin–orbit coupling."], "caution": "The crystal's structure or ground state is in some doubt; see the notes after the results.", "values": {"log_moment_slope_with_log_volume": 2.95, "hydrostatic_bulk_modulus_GPa": 192}, "structure": {"cell": {"a": 3.891, "c": 11.769}, "sites": [["Pd", "1a", 0, 0, 0], ["Pd", "2e", 0, 0.5, 0.5], ["Pd", "2g", 0, 0, 0.3301], ["Pd", "4i", 0, 0.5, 0.1623], ["Pt", "2h", 0.5, 0.5, 0.3334], ["Zn", "1c", 0.5, 0.5, 0]], "relaxed_in": "r²SCAN", "starting_structure": "a calculated one from the Alexandria database"}, "ground_state": {"method": "r²SCAN", "program": "dft", "energy_above_hull_meV_per_atom": 13, "magnetic_order": "ferromagnetic", "kind_of_order_is_decided_in_this_method": false}, "notes_on_the_results": {"notes": ["With 2% less and more volume (steps of 0.02 in ln V), and the shape and atoms relaxed, in the same magnetic order, the pressure changes by +4.05 and −3.64 GPa, which is a bulk modulus of 192 GPa. Each 1% of volume changes a by 0.33% and c by 0.34%.", "The integral of the spin density's size, which is 0.28 μB per atom, changes by −6.46% when squeezed and by +5.34% when stretched, so d ln m/d ln V is 2.95. The net moment changes by −0.186 and +0.152 μB per formula unit.", "The remaining notes are on the crystal's structure and ground state.", "The magnetic order is undecided, since the lowest states are too close to rank with confidence. DFT often gives a metal weak moments that the real one lacks, so this one's may not be real.", "Spin–orbit coupling takes the ground state's largest spin moment from 0.42 to 0.18 μB."]}, "run_times": {"this_property": ["r²SCAN relaxation in a fixed cell, 7 runs (12 atoms, 486 k-points, spin-polarised): from 14 s (1 step) to 33 s (3 steps) on 16 vCPUs (AMD EPYC), summing to 2.7 min."]}}